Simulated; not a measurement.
{"formula": "AgAu5Sb6", "space_group": "C2/m", "property": "optical response and colour of a metal", "method": {"name": "r²SCAN", "program": "dft", "known_error": "In our tests on 21 metals, its reflectance near 633 nm missed the measured one by 4 percentage points in the median, but by 19 to 28 in copper, TiN and AuAl₂, and in an earlier test by 38 in VN."}, "notes": ["The spectrum is that of independent particles, without local fields or spin–orbit coupling. The free electrons' damping isn't calculated, but taken as 0.1 eV. The transitions between bands are smeared by 0.1 eV, and their lifetimes, which would smooth peaks and dips, are left out.", "A reflectance is a flat surface's at normal incidence, and the colour is that of its mirror reflection in daylight. They and ε are means over polarisations. The film is free-standing and has that mean ε, and the sunlight is AM1.5G. The sphere is far smaller than the wavelength, and a value for a range is a mean over photon energy. The dip is the lowest clear local minimum from 390 to 750 nm, and its place is only rough.", "r²SCAN puts the filled d bands of Au too high, so any transitions from them begin too low, in a true metal by some tenths of an eV.", "The lowest plasmon is taken as the first energy at which ε₁ rises through zero with an ε₂ under 2, or under 5 if that zero is sharp. The strongest peak of energy loss can lie far higher. Over 8 eV ε₁ often grazes zero, so the plasmon can be many eV wide, and another zero could have counted. Its energy hasn't been tested against measurement."], "values": {"unscreened_plasma_energy_of_free_electrons_eV": 7.28, "least_unscreened_plasma_energy_over_polarisations_eV": 6.9, "polarisation_of_plasmon_and_onset": "none, as they are those of the mean ε", "lowest_plasmon_eV": 9.59, "interband_onset_eV": null, "reflectance_percent": {"450 nm": 78, "550 nm": 74, "633 nm": 79, "650 nm": 80}, "permittivity_at_633_nm": {"ε1": -23, "ε2": 17}, "dip_in_reflectance": {"wavelength_nm": 510, "reflectance_percent": 72}, "interband_ε2": {"0.5 eV": 133, "0.75 eV": 62, "1 eV": 32, "1.25 eV": 24, "1.5 eV": 23, "2 eV": 16, "3 eV": 8.7, "5 eV": 3.3}, "plasmonic_quality_−ε1/ε2_at_633_nm": 1.3, "colour_CIELAB": {"L*": 89, "a*": 4, "b*": -2, "C*": 4}, "sunlight_absorbed_by_an_opaque_piece_percent": 17, "daylight_through_a_10_nm_film_percent": 19, "width_of_hyperbolic_range_eV": 0.0, "absorption_of_a_small_sphere_in_water_um2_per_um3": {"400 to 700 nm": 9.0, "700 to 1350 nm": 1.8}, "mean_interband_ε2_from_800_to_2500_nm": 46}, "structure": {"cell": {"a": 7.041, "b": 12.097, "c": 6.967, "beta": 109.52}, "sites": [["Ag", "2a", 0, 0, 0], ["Au", "2d", 0, 0.5, 0.5], ["Au", "4g", 0, 0.3336, 0], ["Au", "4h", 0, 0.1673, 0.5], ["Sb", "4i", 0.2528, 0, 0.7369], ["Sb", "8j", 0.2441, 0.3305, 0.7473]], "relaxed_in": "r²SCAN", "starting_structure": "a calculated one from the Alexandria database"}, "ground_state": {"method": "r²SCAN", "program": "dft", "energy_above_hull_meV_per_atom": 80, "magnetic_order": "none"}, "notes_on_the_results": {"notes": ["The free electrons' plasma energy is 7.28 eV (7.5 along b, 7.4 at 52° from a and 6.9 at 32° from c). With the transitions between bands, the lowest plasmon lies at 9.59 eV, where the mean ε₁ rises through zero and ε₂, with the free electrons' part, is 1.5.", "The mean ε₂ of the transitions between bands is already over 1 at 0.3 eV, the lowest energy that is looked at, so no onset is given. A clear window, in which it stays under 1 just above the plasmon, is looked for only where the plasmon lies under 5 eV.", "The absorption of a small sphere of it in water has no strong, clear peak between 0.5 and 5 eV, but rises to 163 μm² per μm³ by 5 eV. The sphere's plasmon needs ε₁ near −3.5 and a small ε₂."]}, "run_times": {"this_property": ["r²SCAN single point with independent-particle optics (12 atoms, 240 k-points, 184 bands, k·p interpolation between the k-points): 2.1 min on 16 vCPUs (Intel Xeon)."]}}